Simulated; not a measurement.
{"formula": "Sr3MoN4", "space_group": "Pbca", "property": "refractive index and optical absorption", "method": {"name": "r²SCAN by independent particles, moved to HSE06's gap, without excitons, local fields, phonons or spin–orbit coupling", "program": "dft", "known_error": "In our tests on 54 crystals with direct gaps over 1.2 eV, it missed the refractive index measured below the gap by 3% on average, while Abbe numbers were about a quarter too high, and absorption near the edge was often only half the measured."}, "notes": ["The onsets share the error of HSE06's gap. In our tests on 150 semiconductors to which it gave 1 to 4 eV, HSE06 missed the measured gap by 0.3 eV on average, and was up to about 1 eV too narrow in ionic ones.", "The remaining notes are on the crystal's structure and ground state.", "The gap in r²SCAN is typically 20 to 30% too narrow, by our tests."], "structure": {"cell": {"a": 9.725, "b": 11.564, "c": 10.504}, "sites": [["Sr", "8c", 0.0271, 0.1032, 0.1254], ["Sr", "8c", 0.1337, 0.6449, 0.027], ["Sr", "8c", 0.1936, 0.116, 0.7119], ["Mo", "8c", 0.1905, 0.1123, 0.3996], ["N", "8c", 0.0583, 0.0074, 0.3422], ["N", "8c", 0.1115, 0.2237, 0.5033], ["N", "8c", 0.1877, 0.531, 0.5042], ["N", "8c", 0.2149, 0.6783, 0.2633]], "relaxed_in": "r²SCAN", "starting_structure": "a measured one from the Crystallography Open Database"}, "values": {"refractive_index_at_long_wavelengths": 2.29, "electronic_permittivity": 5.25, "refractive_index_at_589_nm": 2.42, "refractive_index_at_589_nm_by_polarisation": {"along a": 2.39, "along b": 2.41, "along c": 2.45}, "birefringence_at_long_wavelengths": 0.05, "birefringence_at_589_nm": 0.059, "abbe_number": 13, "onset_of_direct_absorption_at_1_per_μm_eV": 3.38, "onset_above_band_gap_eV": 0.12, "onset_of_direct_absorption_at_10_per_μm_eV": 3.59, "direct_absorption_at_589_nm_per_μm": 0, "efficiency_of_an_ideal_solar_cell_0.5_μm_thick_by_direct_absorption_percent": 1.9}, "ground_state": {"method": "r²SCAN", "program": "dft", "energy_above_hull_meV_per_atom": 0, "magnetic_order": "none"}, "notes_on_the_results": {"notes": ["Every transition is moved up by 0.66 eV, which makes the least direct gap 3.26 eV, as in HSE06. That is also its band gap.", "The transition across r²SCAN's least direct gap, at Γ, is weak: its Kane energy 2|p|²/m is 0.07 eV, as a mean over polarisations (0.00 along a, 0.20 along b and 0.00 along c). That is summed over the 2 transitions within about 0.03 eV of the lowest. The first transition at that point whose mean Kane energy is 1 eV or more lies 0.39 eV higher.", "The polarisations' onsets lie close together: their spread, from where one reaches 1 per μm to where all do, is 0.02 eV.", "Up to 10 eV, the mean ε₂, smoothed by 0.1 eV, has peaks of 5.9 at 4.7 eV and 6.4 at 6.8 eV."]}, "run_times": {"this_property": ["HSE06 single point with band energies (64 atoms, 4 k-points, bands at 5 k-points): 56 s on 32 vCPUs (AMD EPYC).", "r²SCAN single point with independent-particle optics (64 atoms, 3×3×3 k-mesh, 646 bands, k·p interpolation between the k-points): 2.5 min on 16 vCPUs (AMD EPYC).", "r²SCAN single point with independent-particle optics (64 atoms, 3×3×3 k-mesh, 1 k-point for the optics, 270 empty bands): 81 s on 16 vCPUs (AMD EPYC).", "Together these used 91 vCPU-minutes."]}}